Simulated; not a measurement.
{"formula": "Ca5P2", "space_group": "C2/c", "property": "Bader charges", "method": {"name": "r²SCAN+rVV10, with Bader's analysis of the density", "program": "our DFT code", "known_error": "In our tests on over 100 crystals, our DFT code's and VASP's mean charges of an element differed by 0.01 e in the median, and by about 0.3 e at most, in perchlorates, where our DFT code's match a calculation with all the electrons."}, "notes": ["A Bader charge is not an oxidation state: in a salt it's usually smaller, and in an alloy it also counts how the atoms share the space.", "Our own script averages the atoms' charges, and gives any maximum of the density on a bond between two like atoms of a non-metal or metalloid to those atoms.", "Electrons between the atoms, as in an electride, count as an atom's unless the density has a maximum there."], "caution": "Some of these results are doubtful; see the notes after them.", "values": {"mean_charges_e": {"Ca": null, "P": -2.32}, "mean_basin_volumes_Å3": {"Ca": 18.6, "P": 42.3}, "electrons_outside_the_atoms_per_formula_unit": null}, "structure": {"cell": {"a": 15.923, "b": 6.588, "c": 7.604, "beta": 96.56}, "sites": [["Ca", "4e", 0, 0.0871, 0.25], ["Ca", "8f", 0.0909, 0.398, 0.9164], ["Ca", "8f", 0.2174, 0.0723, 0.3223], ["P", "8f", 0.1045, 0.1974, 0.583]], "relaxed_in": "r²SCAN+rVV10", "starting_structure": "a calculated one from the Alexandria database"}, "ground_state": {"method": "r²SCAN+rVV10", "program": "our DFT code", "energy_above_hull_meV_per_atom": 82, "magnetic_order": "ferromagnetic", "kind_of_order_is_decided_in_this_method": false}, "notes_on_the_results": {"notes": ["The density has maxima away from the nuclei, whose 1.21 electrons per formula unit belong to no atom.", "Some are so faint that a small change of the density could remove them. Ca has +1.17 e with them and about +0.93 without, so its charge is not settled.", "The basins leave out 10% of the cell, where the density is under 0.001 electrons per bohr³ or belongs to no atom.", "The remaining notes are on the crystal's structure and ground state.", "The magnetic order is undecided, since a rougher run with opposed spins, which are slight within the atomic spheres, ended near or below parallel spins and wasn't followed up. DFT often gives a metal weak moments that the real one lacks, so this one's may not be real."]}, "run_times": {"this_property": ["Our DFT code, r²SCAN+rVV10 single point with Bader charges (14 atoms, 240 k-points, spin-polarised): 99 s on 16 vCPUs (AMD EPYC)."]}}